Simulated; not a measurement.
{"formula": "TiIr3Ga2", "space_group": "Cmmm", "property": "Bader charges", "method": {"name": "r²SCAN, with Bader's analysis of the density", "program": "our DFT code", "known_error": "In our tests on over 100 crystals, our DFT code's and VASP's mean charges of an element differed by 0.01 e in the median, and by about 0.3 e at most, in perchlorates, where our DFT code's match a calculation with all the electrons."}, "notes": ["Sites are numbered by element in the order of the structure's list, and are given only where an element's atoms differ by 0.05 e or more.", "A Bader charge is not an oxidation state: in a salt it's usually smaller, and in an alloy it also counts how the atoms share the space.", "Our own script averages the atoms' charges, and gives any maximum of the density on a bond between two like atoms of a non-metal or metalloid to those atoms.", "Electrons between the atoms, as in an electride, count as an atom's unless the density has a maximum there.", "The values leave out spin–orbit coupling."], "caution": "The crystal's structure or ground state is in some doubt; see the notes after the results.", "values": {"mean_charges_e": {"Ti": 1.61, "Ir": -1.06, "Ga": 0.78}, "charges_of_unlike_sites_e": {"Ga1": 0.78, "Ga2": 0.83, "Ga3": 0.76}, "mean_basin_volumes_Å3": {"Ti": 8.4, "Ir": 18.8, "Ga": 10.3}}, "structure": {"cell": {"a": 4.415, "b": 13.248, "c": 5.85}, "sites": [["Ti", "4i", 0, 0.1633, 0], ["Ir", "4k", 0, 0, 0.2546], ["Ir", "8n", 0, 0.3323, 0.2503], ["Ga", "2b", 0.5, 0, 0], ["Ga", "2c", 0.5, 0, 0.5], ["Ga", "4j", 0, 0.168, 0.5]], "relaxed_in": "r²SCAN", "starting_structure": "a calculated one from the Alexandria database"}, "ground_state": {"method": "r²SCAN", "program": "our DFT code", "energy_above_hull_meV_per_atom": 89, "magnetic_order": "ferromagnetic", "kind_of_order_is_decided_in_this_method": false}, "notes_on_the_results": {"notes": ["The remaining notes are on the crystal's structure and ground state.", "The magnetic order is undecided, since the lowest states are too close to rank with confidence. DFT often gives a metal weak moments that the real one lacks, so this one's may not be real.", "Spin–orbit coupling takes the ground state's density of states at the Fermi level from 0.35 to 0.55 per eV per atom. So large a change may come from a sharp peak, and is then unreliable.", "Spin–orbit coupling takes the ground state's largest spin moment from 0.28 to 0.17 μB."]}, "run_times": {"this_property": ["Our DFT code, r²SCAN single point with Bader charges (12 atoms, 576 k-points, spin-polarised): 78 s on 16 vCPUs (Intel Xeon)."]}}